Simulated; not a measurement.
{"film": "amorphous In–Ga–Zn oxide (In:Ga:Zn = 4:1:1)", "defect": "an oxygen vacancy", "series": "Oxygen vacancies in amorphous In–Ga–Zn oxide (In:Ga:Zn = 4:1:1), from site to site", "method": "Plane-wave PAW DFT in our DFT code, at the one k-point (¼, ¼, ¼) and at the film's own fixed lattice. r²SCAN found the structures, with the middle of a smooth cutoff at 330 eV in the searches and then at 540 eV. HSE06, DD-PBE0 and HISS are single points at those structures, at 510 eV. DD-PBE0 has 1/ε∞ = 0.257 of exact exchange, by the film's calculated ε∞, and HISS is a double range-separated hybrid. An even number of electrons was relaxed without spin, and then tested for a lower magnetic state in r²SCAN, but in the hybrids only at saddles with a narrow gap. \"HSE06, relaxed\" is no single point, but has each structure converged again in HSE06. At each charge DFT relaxed starting structures about the site, and for a full shell that stayed there a learned potential proposed more. The lowest form at the site was taken, which needn't be the lowest in the cell. Where hops were searched, it then settled, step by step, into any lower minimum that it reaches with its electrons kept, either over less than 0.2 eV or, if that minimum is no hop away, by a way no higher than its lowest hop. Values are for the settled form unless they say otherwise. A vacancy lies at that O site of the perfect film which is left over when all O are matched to those by the least movement, so it can move while trapped electrons stay on some of the same metals. An ionised one often settles at another site, and its main level then includes that move. Annealing, which wasn't done, would let an ionised one find lower sites and the glass close up further about it, and so raise its levels. A formation energy has the Fermi level at the conduction edge, counts O from ½O₂ and H from ½H₂ at rest, and has Kumagai and Oba's correction for a charge's images. A level (q/q′) is the Fermi level at which those charges tie. Levels are counted from the same method's conduction edge in the perfect cell, with its atoms at rest, so a negative one is in the gap and a positive one in the band. That edge is at Γ, from a 2×2×2 mesh. Electrons that spread over more than a quarter of the atoms are the band's, and give no value. Atoms' shares and charges, lengths and harmonic wavenumbers are r²SCAN's. A free energy adds the ideal gas and three modes for each atom that comes or goes, and no other change in the film's vibrations or edges. To see whether the glass itself had relaxed, each full shell's form was undone, with any missing O put back in the best of up to 25 holes. A form one hop away wasn't, and may include such a gain. It's the end of one of the lowest few hops, and others may end lower. In, Ga and Zn count as bonded to O within 2.65, 2.35 and 2.5 Å, and to H within 2.45, 2.2 and 2.25. A bond to O is broken or made if it passes that by 0.15 Å on both sides. Coordinates are in Å from the O, the vacant site, the H or the middle of two H.", "film's_making": "The film is modelled by 7 cubic, periodic and stoichiometric cells of 174 atoms, with no surface and no hydrogen of their own. A learned potential cooled each from a melt, at 10 K/ps from 1,900 to 700 K, at no pressure. 1 more of this film's cells was dropped for beginning to crystallise. r²SCAN relaxed the cells to zero pressure, though a cube keeps a shear stress of about 1 GPa, and aged them: it put a vacancy (neutral, and +2) or a proton at each O, or a hydride beside each metal atom, relaxed, undid that and relaxed again, and kept any form that was over 0.04 eV lower with no O–O or metal–metal bond. A wider search can still find lower ones. A sputtered or ALD film isn't made so, and its structure may differ.", "known_errors": "At 34 sites r²SCAN's search was repeated with twice the effort and another seed. Of their 60 forms, 49 kept their energy within 0.05 eV. Seven came out lower, by up to 0.4 eV (about 30% of r²SCAN's gap), and four higher, by up to 0.75. Forms in five compositions were relaxed again in cells eight times as large, in r²SCAN at the lower cutoff and with no new search. Some bare vacancies then gave their electrons to the band, and fell by 0.4 to 1.5 eV (30% of r²SCAN's gap or more), so the small cell can hold forms that a film wouldn't. They were all three neutral ones whose filled level lay within 0.3 eV of the conduction edge, three of 13 from there to 0.7, and seven of nine at +1 within 0.6, but none of 13 deeper forms. With electrons kept at the defect, 39 levels moved by 0.05 eV (root mean square; 4% of that gap), and 81 formation energies by 0.06, but 20 others, in which more than five atoms move over 0.5 Å, by 0.18 (15%). At the same structures, 16 r²SCAN levels differed in VASP by 0.04 eV, and 40 formation energies by 0.07 (root mean squares; 3 and 5% of the gap). From each method's conduction edge, 29 levels lay on average 0.57 eV higher in r²SCAN than in the RPA with G₀W₀'s edge, and 0.40 higher in HSE06 (19 and 14% of G₀W₀'s gap). DD-PBE0's and HISS's differed from the RPA's by 2 and 5% of it (root mean squares), though their gaps are 17% wider. Where the ionised vacancy barely stays at its site, how far it settles depends on the search. ", "lab_check": "We found no measured thermodynamic level or formation energy of this defect in an amorphous film, so those and their trends with composition are unchecked. In crystalline ZnO, each method makes the vacancy deep, with no stable +1 charge, as is observed. Its filled level's depth there was 32% (1.0 eV) less than its absorption peak's energy in HSE06, which misses our bar of 0.8 eV, and 9 to 11% less in DD-PBE0 and HISS. With no bar set, 53 neutral vacancies' filled levels in amorphous InGaZnO₄ were compared with the mean optical depths of states in two sorts of transistor, which were put down to vacancies only by comparison with DFT. On average HSE06's were 17 and 31% too shallow, DD-PBE0's 36 and 13% too deep, and HISS's within 15%. HSE06's gap of amorphous InGaZnO₄ is 21% under measured ones, and DD-PBE0's and HISS's are 8 to 9% over.", "cell": {"atoms": "In48 Ga12 Zn12 O102", "side_Å": 13.18, "film's_density_g/cm³": 6.37}, "site": "cell 3, site 163 (In4), an O that was chosen at random, apart from its cell's others", "that_O_in_the_perfect_film": {"its_metals_(and_how_many_O_each_has)": "In at 2.09 Å (5 O), In at 2.10 Å (6 O), In at 2.12 Å (6 O), In at 2.36 Å (6 O)", "Bader_charge_e": -1.3, "electron's_potential_energy_over_the_mean_at_O_eV": 0.45, "atoms_within_3.5_Å_xyz": "O 0.00 0.00 0.00; In -1.22 -1.53 -0.74; In 1.58 1.02 -0.93; In -0.75 1.53 1.26; In 1.12 -1.30 1.63; O -0.75 -2.09 1.32; O 2.54 0.12 0.83; O 1.09 2.57 0.47; O 0.06 0.28 2.89; O -1.57 -0.46 -2.45; O -2.75 1.08 0.57; O 2.40 -0.69 -1.90; O 0.39 2.21 -2.25; O 2.24 -2.50 0.23"}, "cell's_gap_eV": {"r²SCAN": 1.34, "HSE06": 2.36, "DD-PBE0": 3.12, "HISS": 3.26, "HSE06, relaxed": 2.43}, "calculated_static_permittivity_in_the_correction": 14.0, "charges": [{"charge": "+2", "starting_structures": "27, of which 1 went to another place or bonding", "film's_change": {"furthest_move": "In by 0.49 Å", "bonds_made": "1 In–O"}, "atoms_within_3.5_Å_xyz": "O -0.71 -1.88 0.98; In -0.79 1.61 1.39; In 1.73 1.13 -1.00; O 2.34 0.07 0.79; In 1.17 -1.48 1.71; In -1.50 -1.84 -0.99; O 1.00 2.45 0.50; O -2.58 0.97 0.48; O 0.04 0.26 2.83; O -1.47 -0.45 -2.44; O 2.31 -0.69 -1.86; O 0.42 2.21 -2.21; O 2.24 -2.56 0.22", "formation_energy_eV": {"r²SCAN": 2.59, "HSE06": 2.78, "DD-PBE0": 3.47, "HISS": 3.96, "HSE06, relaxed": 2.85}, "of_which_the_images'_correction_in_r²SCAN_eV": 0.42, "a_lower_form_one_hop_away": {"hop": "the vacancy moves", "barrier_in_r²SCAN_eV": 0.42, "formation_energy_eV": {"r²SCAN": 2.28, "HSE06": 2.41, "DD-PBE0": 3.09, "HISS": 3.49, "HSE06, relaxed": 2.47}}}, {"charge": "+1", "starting_structures": "3, of which 3 gave electrons to the conduction band", "no_form": "r²SCAN found none here, and the hybrids weren't tried."}, {"charge": "0", "starting_structures": "32, of which 26 gave electrons to the conduction band", "trapped_electrons": {"of_the_highest_filled_level": "In with 4 O has 16% (and gains 0.58 e), In with 4 O has 10% (and gains 0.34 e), In with 5 O has 6% (and gains 0.20 e)", "closest_of_those_metals": "In–In at 3.02 Å, against 3.24 in the perfect film"}, "film's_change": {"furthest_move": "In by 0.51 Å", "move_over_0.5_Å": "1 In", "bonds_broken": "1 In–O"}, "atoms_within_3.5_Å_xyz": "In 1.15 0.74 -0.85; In -1.11 -1.43 -0.74; In -0.78 1.55 1.34; O -0.71 -1.94 1.30; O 2.39 0.04 0.86; In 1.23 -1.47 1.78; O 1.05 2.49 0.49; O 0.07 0.27 2.88; O -2.68 1.02 0.51; O -1.59 -0.42 -2.44; O 2.34 -0.72 -1.87; O 0.33 2.17 -2.22; O 2.23 -2.56 0.24", "trapped_electrons'_Kohn–Sham_level_eV": {"r²SCAN": -0.14, "HSE06": -0.51, "DD-PBE0": -1.17, "HISS": -0.84, "HSE06, relaxed": -0.83}, "formation_energy_eV": {"r²SCAN": 3.46, "HSE06": 3.26, "DD-PBE0": 3.32, "HISS": 3.86, "HSE06, relaxed": 3.23}}], "level_(+2/0)_from_the_conduction_edge_eV": {"r²SCAN": 0.44, "HSE06": 0.24, "DD-PBE0": -0.08, "HISS": -0.05, "HSE06, relaxed": 0.19}, "that_level_with_the_lower_forms_one_hop_away_eV": {"r²SCAN": 0.59, "HSE06": 0.43, "DD-PBE0": 0.11, "HISS": 0.19, "HSE06, relaxed": 0.38}, "stable_charge_at_the_conduction_edge,_before_any_hop": {"r²SCAN": "+2", "HSE06": "+2", "DD-PBE0": "0", "HISS": "0", "HSE06, relaxed": "+2"}, "those_methods_agree_on_it": false, "notes": ["At charge 0, in r²SCAN, the highest filled level lies over the conduction edge or within 0.3 eV of it, so in a larger cell the band may take its electrons.", "At charge 0, r²SCAN's search found a way under 0.2 eV high on which it gives electrons to the conduction band.", "In DD-PBE0 and HISS, the other charge is the stable one after that hop."], "note_on_the_runs": "A run of rough relaxations has up to four, with the time of all and the steps of the longest.", "run_times": ["rough r²SCAN relaxations of a search, in our DFT code, 22 runs (173 to 174 atoms): 46 to 381 s each on 8 vCPUs (AMD EPYC).", "relaxations with a learned potential, and not DFT, 2 runs (173 atoms): 7 to 9 s each on one shared H100.", "r²SCAN relaxation and single point, in our DFT code, 3 runs (173 to 174 atoms): 209 to 311 s each on 8 vCPUs (AMD EPYC).", "single points in HSE06, DD-PBE0, HISS, with the search for lower states, in our DFT code, 3 runs (173 to 174 atoms): 40 to 51 s each on one H200.", "HSE06 relaxation and single point, in our DFT code, 3 runs (173 to 174 atoms): 20 to 24 s each on one H200.", "the molecule O₂ in each method, in our DFT code (2 atoms): 58 s on one H200.", "r²SCAN force constants by finite differences, in our DFT code (174 atoms): 277 s on 8 vCPUs (AMD EPYC).", "single points in r²SCAN, HSE06, DD-PBE0, HISS, with the search for lower states, in our DFT code (174 atoms): 149 s on one H200.", "single points in HSE06, with the search for lower states, in our DFT code (174 atoms): 43 s on one H200."]}